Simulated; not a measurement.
{"formula": "C5H2Br2S3", "space_group": "P2_1/c", "property": "band gap", "method": {"name": "HSE06, without phonons or spin–orbit coupling, but for the values that name the coupling", "program": "dft", "known_error": ""}, "notes": ["Coordinates of k are in the reciprocal axes of the conventional cell."], "values": {"band_gap_eV": 3.75, "gap_type": "indirect", "valence_top_at": "zone-boundary point k = (0.5, 0, 0)", "conduction_bottom_at": "Γ", "least_direct_gap_eV": 3.81, "least_direct_gap_at": "Γ", "band_gap_with_spin_orbit_eV": 3.75}, "structure": {"cell": {"a": 7.403, "b": 10.992, "c": 11.136, "beta": 113.77}, "sites": [["C", "4e", 0.0056, 0.2015, 0.4576], ["C", "4e", 0.0885, 0.5429, 0.1922], ["C", "4e", 0.1118, 0.0296, 0.3596], ["C", "4e", 0.1502, 0.6427, 0.1355], ["C", "4e", 0.4531, 0.5817, 0.3431], ["H", "4e", 0.3984, 0.0438, 0.1219], ["H", "4e", 0.44, 0.6428, 0.4166], ["S", "4e", 0.2289, 0.1373, 0.4784], ["S", "4e", 0.2756, 0.042, 0.8098], ["S", "4e", 0.4039, 0.6668, 0.1924], ["Br", "4e", 0.0044, 0.6668, 0.4398], ["Br", "4e", 0.2536, 0.5871, 0.8118]], "relaxed_in": "r²SCAN+rVV10", "starting_structure": "a measured one from the Crystallography Open Database"}, "ground_state": {"method": "r²SCAN+rVV10", "program": "dft", "energy_above_hull_meV_per_atom": 279, "band_gap_eV": 2.84, "magnetic_order": "none"}, "notes_on_the_results": {"notes": ["Spin–orbit coupling doesn't change the gap in r²SCAN on this structure, and so is taken not to change HSE06's."]}, "run_times": {"this_property": ["HSE06 single point with band energies (48 atoms, 12 k-points, bands at 7 k-points): 51 s on 32 vCPUs (Intel Xeon).", "r²SCAN single point, 2 runs (48 atoms): 7 s (12 k-points) and 17 s (48 k-points) on 16 vCPUs (AMD EPYC).", "r²SCAN single point with band energies, 2 runs (48 atoms, 12 k-points): 16 s (bands at 26 k-points) and 23 s (bands at 63 k-points) on 16 vCPUs.", "r²SCAN+SOC single point with band energies (48 atoms, 12 k-points, with a search for the band edges over many further k-points): 36 s on 16 vCPUs (AMD EPYC).", "Together these used 54 vCPU-minutes.", "Of these, the runs added for a study of the band edges with spin–orbit coupling (methods run: r²SCAN, r²SCAN+SOC) used 26 vCPU-minutes.", "A calculation may also rest on runs that weren't added for it."]}}